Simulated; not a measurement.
{"formula": "Ca2SiO4", "space_group": "I4/mmm", "property": "surface energy and band edges", "of": {"face": "(1 1 0)", "termination": "half a plane of O, with Ca2SiO2 at 1.26 Å beneath it as cut"}, "method": {"name": "r²SCAN on a slab, with HSE06 for the band edges that are marked so", "program": "dft", "known_error": "In our tests on ten faces, ionisation energies were on average 0.4 eV off in HSE06 and 0.8 in r²SCAN, and up to 1.1 and 1.7 too low (MgO), and seven faces' affinities 0.3 and 0.4 eV off on average, and up to 0.9 and 1.2; the surface energy is untested."}, "notes": ["The band edges are the crystal's own, and leave out the face's states in the gap.", "The cut leaves half of one plane on each side, and a face that ends in a whole plane can have very different values.", "The cut breaks 27.3 Ca–O (2.46 to 2.52 Å) and 6.8 Si–O (1.78 Å) bonds per nm², for the two new faces together.", "The slab is bare and stoichiometric. A learned potential (PET-OMat) chose its cut and starting positions, from which r²SCAN relaxed it, with its middle held. A reconstruction may have been missed.", "The remaining notes are on the crystal's structure and ground state.", "The gap in r²SCAN is typically 20 to 30% too narrow, by our tests."], "structure": {"cell": {"a": 3.567, "c": 11.637}, "sites": [["Ca", "4e", 0, 0, 0.3538], ["Si", "2a", 0, 0, 0], ["O", "4c", 0, 0.5, 0], ["O", "4e", 0, 0, 0.1553]], "relaxed_in": "r²SCAN", "starting_structure": "a calculated one from the Materials Project", "slab": {"atoms": 49, "thickness_A": 17.7, "surface_cell": {"a": 5.04, "b": 6.34, "gamma": 113.4}}}, "values": {"surface_energy_J_per_m2": 1.2, "ionisation_energy_eV": 6.29, "electron_affinity_eV": 1.37, "ionisation_energy_hse06_eV": 7.03, "electron_affinity_hse06_eV": 0.9, "gap_at_face_eV": 4.4, "empty_surface_states_below_conduction_bottom_eV": 0.51, "tensile_surface_stress_averaged_over_directions_N_per_m": 0.1, "outer_atoms_move_out_from_slab_middle_A": {"O": -0.13}}, "ground_state": {"method": "r²SCAN", "program": "dft", "energy_above_hull_meV_per_atom": 153, "magnetic_order": "none"}, "notes_on_the_results": {"notes": ["The remaining notes are on the crystal's structure and ground state.", "The crystal lies 153 meV per atom above another structure of this formula, a measured one (COD 9014595) in space group Pnma."]}, "run_times": {"this_property": ["The learned potential PET-OMat, first guess at the structure, which DFT may not use (7 atoms): 7 s on 4 vCPUs (Intel Xeon).", "The learned potential PET-OMat, screening and relaxations of candidate slabs, 3 runs (at most 128 atoms): from 63 s (1 face) to 6.3 min (13 faces) on 16 vCPUs (AMD EPYC), summing to 8.8 min.", "r²SCAN relaxation in a fixed cell (21 atoms, 25 k-points, cell with vacuum, 4 steps): 10 s on 4 vCPUs (AMD EPYC).", "r²SCAN relaxation in a fixed cell, 5 runs (cell with vacuum): from 9 s (28 atoms, 25 k-points, 2 steps) to 67 s (84 atoms, 9 k-points, 9 steps) on 16 vCPUs (AMD EPYC), summing to 2.5 min.", "r²SCAN single point, 8 runs: from 5 s (7 atoms, 180 k-points) to 33 s (35 atoms, 16 k-points, cell with vacuum) on 4 vCPUs (AMD EPYC), summing to 1.9 min.", "r²SCAN single point, 8 runs: from 11 s (56 atoms, 4 k-points, cell with vacuum) to 3.8 min (84 atoms, 72 k-points, cell with vacuum) on 16 vCPUs (AMD EPYC), summing to 7.2 min.", "r²SCAN single point with band energies, 3 runs (cell with vacuum): from 11 s (28 atoms, 36 k-points, bands at 28 k-points) to 1.7 min (84 atoms, 12 k-points, bands at 20 k-points) on 16 vCPUs (AMD EPYC), summing to 2.8 min.", "r²SCAN single point with band energies, 2 runs (7 atoms, bands at 1 k-point): 4 s (64 k-points) and 5 s (147 k-points) on 4 vCPUs (AMD EPYC).", "HSE06 single point with band energies (7 atoms, 64 k-points, bands at 2 k-points): 6 s on 16 vCPUs (AMD EPYC).", "HSE06 single point, 3 runs (cell with vacuum): from 16 s (21 atoms, 16 k-points) to 38 s (56 atoms, 4 k-points) on 16 vCPUs (AMD EPYC), summing to 80 s.", "Together these used 6.2 vCPU-hours.", "These runs were for 4 cuts of its faces together."]}}